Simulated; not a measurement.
{"material": "amorphous Sc₀.₉La₀.₁O₁.₅ on GaN", "family": "amorphous insulators on GaN and silicon carbide", "design": {"channel": "GaN", "host": "Sc", "guest": "La", "share": 0.1, "nitrogen": 0}, "what": "band alignment of amorphous Sc₀.₉La₀.₁O₁.₅ on GaN(0001)", "method": "The line-up is the mean of 10 stacks in r²SCAN, and the insulator's edges are the median of 6 vibrating cells in dielectric-dependent PBE0. All were quenched with the learned potential PET-MAD. The channel's edges are HSE06's, with spin–orbit coupling. The code is our DFT code, but for the channel's lattice and spin–orbit shift and the permittivity, which are VASP's. The interfaces are abrupt, with no interlayer. A stack has a gap if r²SCAN gives it over 0.3 eV at its one k-point. The others are averaged in, and the barriers are unsound if they are the majority. VASP is version 6.6.1, in our patched build r9 for the channel, and our patched build r10 for the permittivity. Stacks and cells of the glass are tested by their structures, with limits of our own, and those that fail are left out of the means. A stack fails if no chain of bonds leads through its insulator, if it holds a molecule of N₂, or if it partly crystallised. A cell of the glass fails for either of the last two reasons, and also counts as partly crystallised if neighbouring cations' bond-order vectors q₆ overlap by over 0.5 on average. One with a bond between two anions is also run in r²SCAN on 2×2×2 k-points, and fails unless it has a gap of at least 0.5 eV there. Any that fail several tests are counted under only one. The method's own check against measurements was made without these tests. PET-MAD gives forces in two ways, as the gradient of its energy and by a quicker direct prediction, which needn't agree with it. The glass alone was quenched with the gradient. The stacks, and the glasses in the method's own check against measurements, were quenched with the direct forces. On average, the middles of the stacks' films are 84% as dense as the glass. The optical permittivity is from r²SCAN in VASP.", "check_against_measurements": {"summary": "Barriers for holes were compared with 18 photoemission values from three groups, mostly of simple oxides on GaN. A change of insulator within one group's values was 0.63 eV off, against 1.03 eV for predicting no change, but among the metal oxides alone it was hardly better than predicting no change. Barriers for electrons failed the same check (1.6 eV off, no better than no change), and oxynitrides, the interface's own dipole and the other properties are unchecked.", "properties": {"barrier for holes": {"bar": "missed, with an error in a change of 0.63 eV, where 0.5 was allowed and predicting no change gives 1.03", "least_change_taken_as_resolved": "0.65 eV"}}, "failed": {"barrier for electrons": "an error in a change of 1.63 eV, against a bar of 0.50 and 1.60 for predicting no change"}}, "known_limit": "Against 12 measured cases on GaN and SiC, ten of this method's conduction edges were within about 0.8 eV, as often high as low. MgO's was about 3 eV too low, and that of an oxide of Al and Ti 1.5 eV too high. So a change in the barrier for electrons between insulators was no better than predicting none.", "caveats": ["By our own rule, a cell is partly crystallised if its cations' strongest Bragg peak is over half a perfect crystal's. Glassy ones have 0.15 to 0.4 of it, and some lie between.", "The hybrid's gaps of these glasses can miss those of real films by about 2 eV either way. Silica's is 9.9 eV against a measured 8.9 (Afanas'ev and Stesmans, 2000), and MgO's barriers on GaN are 2.3 eV for holes and 0.1 for electrons, against a measured 1.2 and 2.8 (Supardan and colleagues, 2019)."], "percent_of_stacks_with_a_gap": 100.0, "channel_gap_ev": 3.154, "values": {"electron_barrier_ev": 1.605, "hole_barrier_ev": 0.973, "insulator_gap_ev": 5.733, "density_g_cm3": 3.972, "optical_permittivity": 4.206}, "standard_errors_of_sampling": {"electron_barrier_ev": 0.096, "hole_barrier_ev": 0.089, "insulator_gap_ev": 0.066, "density_g_cm3": 0.033, "optical_permittivity": 0.032}, "tests_of_the_structures": {"stacks": {"calculated": 10, "passed": 10}, "cells_of_the_glass": {"calculated": 6, "passed": 6}}, "definitions": "The barrier for holes is the channel's valence edge less the insulator's, and that for electrons is the insulator's conduction edge less the channel's. By our own rule, the glass's valence edge passes over one filled level for every 20 anions, which in oxides usually puts it 0.2 to 0.7 eV under the highest, and with nitrogen can put it further. Its conduction edge passes over up to as many empty levels that are spread over fewer than ten atoms.", "run_times": ["r²SCAN and HSE06 on the channel's crystal in our DFT code (4 atoms): 11 s on 16 vCPUs (Intel Xeon).", "melt and quench of the insulator on the channel with PET-MAD, 10 runs (287 atoms): 1,074 to 1,671 s each on 16 vCPUs (AMD EPYC, Intel Xeon).", "r²SCAN relaxation of the stack in our DFT code, 10 runs (377 atoms): 368 to 923 s each on 16 vCPUs (Intel Xeon).", "melt, quench and vibrations of the glass with PET-MAD, on its energy's gradient, 6 runs (105 atoms): 2,249 to 2,379 s each on 4 vCPUs (Intel Xeon).", "r²SCAN relaxation of the glass in our DFT code, 6 runs (105 atoms): 105 to 417 s each on 16 vCPUs (AMD EPYC, Intel Xeon).", "levels of the glass in our DFT code, once with HSE06 and twice with dielectric-dependent PBE0, 6 runs (105 atoms): 243 to 606 s each on 16 vCPUs (AMD EPYC, Intel Xeon)."]}